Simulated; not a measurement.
{"formula": "MoBr2Cl", "space_group": "Pmmn", "property": "Bader charges", "method": {"name": "r²SCAN+U+rVV10 (U = 2.7 eV on Mo), with Bader's analysis of the density", "program": "our DFT code", "known_error": "In our tests on over 100 crystals, our DFT code's and VASP's mean charges of an element differed by 0.01 e in the median, and by about 0.3 e at most, in perchlorates, where our DFT code's match a calculation with all the electrons."}, "notes": ["A Bader charge is not an oxidation state: in a salt it's usually smaller, and in an alloy it also counts how the atoms share the space.", "Our own script averages the atoms' charges, and gives any maximum of the density on a bond between two like atoms of a non-metal or metalloid to those atoms.", "The remaining notes are on the crystal's structure and ground state.", "r²SCAN+U+rVV10 can choose the wrong magnetic order, or give one to a crystal that really has none."], "caution": "The crystal's structure or ground state is in some doubt; see the notes after the results.", "structure": {"origin_choice": 2, "cell": {"a": 6.347, "b": 11.121, "c": 6.475}, "sites": [["Mo", "4f", -0.0023, 0.25, 0.2422], ["Br", "2a", 0.25, 0.25, 0.9219], ["Br", "2b", 0.25, 0.75, 0.4345], ["Br", "4e", 0.25, 0.0879, 0.398], ["Cl", "4e", 0.25, 0.6, 0.9039]], "relaxed_in": "r²SCAN+U+rVV10 (U = 2.7 eV on Mo)", "starting_structure": "a calculated one, made by putting other elements into a structure from the Materials Project or the Crystallography Open Database and relaxing it with the learned potential PET-OMat"}, "values": {"mean_charges_e": {"Mo": 1.58, "Br": -0.5, "Cl": -0.58}, "mean_basin_volumes_Å3": {"Mo": 14.6, "Br": 34.5, "Cl": 30.0}}, "ground_state": {"method": "r²SCAN+U+rVV10", "program": "our DFT code", "energy_above_hull_meV_per_atom": 38, "magnetic_order": "antiferromagnetic"}, "notes_on_the_results": {"notes": ["The remaining notes are on the crystal's structure and ground state.", "The crystal's relaxation moved far from the starting structure.", "A U works against bonds between atoms of Mo or W, and favours moments in their place. In this crystal, atoms of Mo or W have moments, and their polyhedra share edges or faces. Not all such neighbours really bond. But if these do, their moments, their couplings and the gap may be false, and a form with shorter bonds may be more stable.", "The gap in r²SCAN+U+rVV10 may be too narrow, but a U on Mo or W can also open a gap in a crystal that is really a metal."]}, "run_times": {"this_property": ["Our DFT code, r²SCAN+U+rVV10 single point with Bader charges (16 atoms, 90 k-points, spin-polarised): 43 s on 16 vCPUs (Intel Xeon)."]}}